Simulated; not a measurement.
{"material": "amorphous Si₄₂N₃₂H₂₆ at 2.024 g/cm³", "family": "covalent amorphous films", "design": {"base": "Si", "second": "H", "second_percent": 26, "third": "N", "third_percent": 32, "fourth": null, "fourth_percent": 0, "packing": 79}, "nominal_atomic_percent": {"H": 26.0, "N": 32.0, "Si": 42.0}, "method": "One cell of this glass, which learned potentials quenched from the melt and DFT then relaxed. One cell's values scatter about the glass's. Springs hindered gas molecules from forming while it was hot, and where there is Si they also hinder any O from bonding to C or H. The density is an input. So fast a quench leaves far more dangling bonds than a real film has, and the composition may really crystallise or unmix. VASP then calculated the cells in r²SCAN+rVV10 at one k-point, without spin. A cell counts as relaxed if no force is over 0.15 eV/Å. A learned potential proposes how the ions follow a strain or a field, and directions in which it slides are pinned. That can leave one cell's modulus a fifth too high. The moduli are Voigt's averages, an upper bound. Neighbours are counted within 0.4 Å of the sum of their covalent radii but not across four-membered rings, and their means are over the atoms other than hydrogen. The mean bond length averages each kind of bond's median, and leaves out bonds to hydrogen. The formation energy is from the elements' crystals and molecules, whose runs had their own cutoff and k-meshes, with no correction. The electrons' responses are plain r²SCAN's. The spectrum is of independent electrons on a finer mesh, with the empty bands raised by HSE06's shift. The index is at 633 nm, from ε∞ in a finite field, with that spectrum's dispersion. A defect's absorption can pull a cell's index below √ε∞.", "check_against_measurements": {"summary": "Against measurements on deposited films, at their measured densities, this method's mean error, and its root-mean-square error in a change, were: Young's modulus 15% high and 31% (9 cases, and 4 with no value); index 31% high and 76% (10 cases, and 7 with no value); dielectric constant κ 4% low and 23% (13 cases, and 1 with no value). Over amorphous materials of all sorts, they were 1% high and 2% for 50 bond lengths, and 1% high and 13% for 53 coordination numbers. The index did no better than predicting no change. No formation energy or thermal conductivity was compared.", "properties": {"Young's modulus": {"bar": "missed, with an error in a change of 31%, against a bar of 22% and 143% for predicting no change", "least_change_taken_as_resolved": "37%"}, "dielectric constant κ": {"bar": "missed, with an error in a change of 23%, against a bar of 15% and 40% for predicting no change", "least_change_taken_as_resolved": "27%"}, "mean bond length": {"bar": "missed, with an error in a change of 2.7% among films, against a bar of 2% and 22% for predicting no change", "least_change_taken_as_resolved": "4%"}, "mean coordination number": {"bar": "missed, with an error in a change of 13% (15% among films), against a bar of 10% and 69% for predicting no change", "least_change_taken_as_resolved": "17%"}}, "failed": {"refractive index": "an error in a change of 76%, against a bar of 3.5% and 18% for predicting no change"}}, "atoms_in_the_cell": {"H": 32, "N": 40, "Si": 52}, "density_g_per_cm3": 2.024, "youngs_modulus_gpa": 77.417, "mean_coordination": 3.522, "mean_bond_length_angstrom": 1.86, "formation_energy_ev_per_atom": -0.515, "pressure_gpa": -0.818, "bulk_modulus_gpa": 48.31, "shear_modulus_gpa": 31.396, "hse06_gap_between_levels_at_gamma_ev": 0.319, "failures": ["It gave no response to a field. Its gap in r²SCAN is under 0.25 eV, which is too narrow for a finite field."], "structure_from_the_learned_potential": {"cubic_cell_side_angstrom": 11.898, "positions_angstrom": {"H": [[2.675, 3.422, 1.25], [9.444, 0.34, 5.232], [8.064, 5.812, 11.306], [3.673, 9.771, 3.6], [1.952, 0.712, 3.963], [6.709, 5.703, 8.713], [9.692, 7.864, 10.401], [0.567, 5.236, 4.231], [4.818, 1.494, 2.183], [4.301, 6.38, 4.22], [8.494, 8.039, 11.797], [10.157, 11.671, 1.104], [4.951, 6.087, 10.396], [2.04, 5.492, 2.289], [9.488, 3.027, 9.163], [5.214, 7.969, 3.148], [7.955, 1.33, 6.517], [11.324, 8.923, 11.801], [9.941, 6.278, 0.848], [10.327, 8.491, 2.447], [11.11, 2.177, 4.733], [8.661, 1.843, 3.195], [3.602, 6.078, 0.453], [4.275, 8.839, 0.897], [6.87, 3.895, 10.477], [2.626, 10.841, 1.286], [8.64, 2.33, 11.078], [3.385, 7.727, 9.572], [9.356, 3.997, 0.389], [11.811, 6.598, 10.351], [1.463, 7.884, 10.92], [0.918, 3.416, 2.838]], "N": [[5.47, 11.138, 1.034], [3.404, 9.837, 7.688], [3.717, 0.46, 5.872], [5.371, 9.261, 5.686], [9.668, 11.455, 7.873], [3.504, 4.472, 5.649], [7.911, 9.547, 8.731], [1.042, 11.763, 11.287], [3.604, 0.993, 0.021], [11.179, 10.329, 5.522], [4.375, 3.751, 11.343], [0.304, 10.491, 8.137], [3.363, 7.236, 6.55], [6.194, 9.078, 11.054], [11.825, 4.09, 9.659], [0.584, 7.652, 5.51], [8.346, 9.934, 5.956], [2.949, 0.26, 8.493], [5.481, 10.742, 9.048], [6.391, 10.223, 3.635], [11.795, 0.644, 6.743], [11.475, 1.34, 9.403], [1.804, 2.653, 10.739], [1.172, 5.317, 6.912], [3.542, 10.374, 10.831], [7.989, 10.19, 1.241], [9.592, 10.565, 10.646], [10.337, 8.377, 7.231], [6.297, 1.816, 0.016], [10.494, 5.76, 5.871], [5.621, 8.067, 8.202], [8.106, 7.232, 7.166], [10.381, 5.698, 8.324], [11.183, 3.224, 7.166], [1.592, 2.601, 5.722], [7.616, 0.427, 9.585], [5.869, 5.956, 6.208], [1.094, 7.712, 8.326], [2.452, 3.308, 8.239], [2.356, 5.487, 10.117]], "Si": [[0.607, 10.999, 6.443], [2.578, 11.464, 11.846], [10.007, 7.618, 3.606], [6.309, 9.243, 9.317], [2.227, 4.034, 2.504], [3.518, 2.321, 10.88], [9.405, 5.361, 11.718], [1.631, 3.995, 9.628], [11.381, 4.923, 7.096], [7.083, 4.996, 5.246], [10.885, 5.515, 9.953], [10.906, 2.887, 8.839], [2.753, 1.56, 4.892], [11.709, 8.894, 8.517], [2.218, 3.938, 6.642], [6.527, 6.669, 7.62], [3.558, 1.954, 8.596], [7.767, 1.148, 11.216], [5.069, 0.894, 0.864], [7.217, 1.478, 3.335], [4.965, 1.421, 6.772], [2.847, 11.301, 6.912], [8.554, 8.874, 7.297], [6.803, 11.077, 2.198], [0.824, 1.272, 10.557], [3.798, 3.491, 4.169], [3.754, 10.747, 9.158], [9.705, 6.663, 7.126], [2.023, 7.197, 9.745], [6.149, 0.347, 8.672], [4.254, 6.008, 5.651], [6.626, 4.93, 1.741], [8.693, 11.008, 9.23], [11.27, 0.056, 8.266], [5.005, 9.265, 3.992], [9.671, 11.105, 6.111], [6.461, 7.192, 2.044], [6.874, 0.895, 5.595], [11.59, 6.345, 4.628], [1.615, 7.041, 6.797], [4.41, 8.613, 7.031], [9.0, 11.257, 0.276], [4.844, 9.845, 11.874], [6.054, 3.607, 3.558], [6.76, 10.413, 5.354], [6.085, 3.555, 11.691], [11.859, 2.155, 6.0], [10.553, 9.073, 10.55], [8.002, 6.362, 3.492], [11.038, 8.637, 5.518], [3.839, 5.385, 11.067], [7.35, 8.736, 0.466]]}}, "structure_relaxed_by_dft": {"cubic_cell_side_angstrom": 11.898, "positions_angstrom": {"H": [[2.765, 3.512, 1.199], [9.41, 0.352, 5.248], [8.055, 5.8, 11.324], [3.644, 10.331, 3.795], [1.927, 0.748, 3.905], [6.682, 5.691, 8.738], [9.704, 7.825, 10.33], [0.541, 5.282, 4.132], [4.843, 1.483, 2.183], [4.334, 6.337, 4.163], [8.524, 8.058, 11.676], [10.229, 11.517, 1.152], [4.985, 6.1, 10.36], [2.18, 5.552, 2.349], [9.473, 3.02, 9.174], [4.563, 8.155, 3.341], [7.924, 1.294, 6.524], [11.313, 8.852, 11.794], [9.95, 6.309, 0.855], [10.277, 8.539, 2.524], [11.079, 2.199, 4.734], [8.71, 1.73, 3.183], [3.629, 6.036, 0.431], [4.256, 8.815, 0.893], [6.977, 3.858, 10.47], [2.638, 10.897, 1.307], [8.761, 2.295, 11.158], [3.427, 7.714, 9.546], [9.402, 4.003, 0.402], [11.828, 6.583, 10.4], [1.483, 7.885, 10.894], [0.999, 3.496, 2.782]], "N": [[5.462, 11.114, 1.031], [3.364, 9.826, 7.694], [3.67, 0.44, 5.848], [5.313, 9.334, 5.707], [9.663, 11.448, 7.894], [3.523, 4.461, 5.626], [7.915, 9.54, 8.755], [1.061, 11.781, 11.281], [3.661, 0.998, 11.866], [11.136, 10.325, 5.521], [4.445, 3.728, 11.265], [0.297, 10.48, 8.098], [3.365, 7.241, 6.507], [6.186, 9.06, 11.044], [11.831, 4.091, 9.671], [0.566, 7.669, 5.495], [8.314, 9.926, 5.979], [2.954, 0.267, 8.483], [5.47, 10.737, 9.023], [6.345, 10.182, 3.631], [11.799, 0.647, 6.735], [11.49, 1.339, 9.389], [1.835, 2.656, 10.72], [1.18, 5.323, 6.865], [3.529, 10.369, 10.832], [7.976, 10.135, 1.229], [9.604, 10.521, 10.665], [10.33, 8.369, 7.238], [6.379, 1.797, 0.055], [10.506, 5.769, 5.871], [5.62, 8.073, 8.18], [8.097, 7.226, 7.203], [10.403, 5.705, 8.328], [11.202, 3.232, 7.179], [1.584, 2.602, 5.702], [7.625, 0.378, 9.701], [5.872, 5.954, 6.202], [1.101, 7.692, 8.311], [2.442, 3.312, 8.207], [2.394, 5.478, 10.076]], "Si": [[0.578, 11.001, 6.399], [2.596, 11.482, 11.846], [9.914, 7.608, 3.629], [6.297, 9.256, 9.305], [2.338, 4.08, 2.489], [3.556, 2.314, 10.813], [9.41, 5.372, 11.734], [1.645, 3.99, 9.607], [11.395, 4.926, 7.087], [7.178, 4.898, 5.369], [10.897, 5.519, 9.957], [10.901, 2.892, 8.847], [2.736, 1.561, 4.857], [11.721, 8.881, 8.504], [2.227, 3.939, 6.611], [6.509, 6.65, 7.627], [3.579, 1.972, 8.54], [7.859, 1.127, 11.28], [5.105, 0.884, 0.853], [7.246, 1.429, 3.313], [4.96, 1.329, 6.779], [2.819, 11.291, 6.916], [8.537, 8.867, 7.32], [6.786, 11.02, 2.194], [0.846, 1.285, 10.542], [3.87, 3.464, 4.165], [3.754, 10.742, 9.157], [9.683, 6.638, 7.126], [2.058, 7.191, 9.724], [6.026, 0.479, 8.954], [4.277, 6.008, 5.603], [6.58, 4.871, 1.697], [8.687, 11.001, 9.258], [11.272, 0.049, 8.26], [4.812, 9.443, 4.027], [9.628, 11.11, 6.132], [6.383, 7.167, 1.999], [6.841, 0.874, 5.593], [11.563, 6.364, 4.607], [1.624, 7.044, 6.758], [4.4, 8.62, 7.028], [9.047, 11.194, 0.317], [4.832, 9.818, 11.87], [6.138, 3.599, 3.582], [6.719, 10.397, 5.35], [6.154, 3.527, 11.666], [11.852, 2.165, 5.994], [10.554, 9.038, 10.542], [7.884, 6.344, 3.507], [11.003, 8.631, 5.524], [3.886, 5.37, 11.033], [7.367, 8.669, 0.429]]}}, "run_times": ["melt and quenches on learned NEPs in LAMMPS, and an anneal on PET-MAD-S 1.6, 6 runs (121 to 124 atoms): 3,113 to 4,303 s each on 4 vCPUs (Intel Xeon).", "r²SCAN+rVV10 relaxation in VASP, 6 runs (121 to 124 atoms): 606 to 2,524 s each on 16 vCPUs (AMD EPYC, Intel Xeon).", "r²SCAN response to a field in VASP, 3 runs (121 to 124 atoms): 1,373 to 1,638 s each on 16 vCPUs (AMD EPYC).", "r²SCAN response to a field in VASP (again, by damped steps, as the Born charges had missed their sum rule), 2 runs (124 atoms): 2,846 to 5,059 s each on 16 vCPUs (AMD EPYC).", "r²SCAN+rVV10 force constants in VASP, 3 runs (121 to 124 atoms): 572 to 1,311 s each on 16 vCPUs (AMD EPYC).", "r²SCAN+rVV10 elastic constants in VASP, 6 runs (121 to 124 atoms): 1,119 to 1,724 s each on 16 vCPUs (AMD EPYC, Intel Xeon).", "HSE06 levels in VASP, 4 runs (121 to 124 atoms): 99 to 614 s each on 16 vCPUs (AMD EPYC).", "r²SCAN optical spectrum in VASP, 4 runs (121 to 124 atoms): 357 to 937 s each on 16 vCPUs (AMD EPYC, Intel Xeon).", "r²SCAN response to a field in VASP, with no result: 61 s on 16 vCPUs (Intel Xeon)."]}